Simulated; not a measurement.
{"step": "CH2NH* → CHNH* + H*", "face": "Pt(111)", "about": "Part of a network of reactions for the thermal atomic layer deposition of Pt on itself. The slab was cut from the crystal at rev-vdW-DF2's lattice (a = 3.954 Å), and is 6.8 Å thick, with its lowest 50% of atoms held. In rev-vdW-DF2's tests of this slab with Cl, CO and an adatom, a finer k-mesh than the energies' moved an energy of adsorption by up to 0.02 eV (1.5%), a wider cell (where the site was the same) by 0.03 eV (1.7%), and more held layers by 0.04 eV (2.7%), where the percentages are of those energies' mean size.", "method": "Plane-wave PAW DFT in our DFT code. rev-vdW-DF2 made the structures and vibrations, from starts that learned potentials proposed, and r²SCAN+rVV10, optB88-vdW and RPBE are single points on those structures. optB88-vdW is close kin to rev-vdW-DF2, so their agreement shows little, and RPBE has no dispersion, so it binds large fragments too weakly. A star marks what is adsorbed. Each fragment is alone in its cell on a clean face, where a film that grows is crowded and rough. Energies are electronic, with no zero-point energy unless they say so. The slab is Pt76, with its lowest 38 atoms held, in a cell of 1.29 nm² by 22.5 Å, with a dipole correction. Its k-mesh is 2×2 shifted for structures and 3×3 shifted for energies, which are extrapolated from a Gaussian smearing of 0.2 eV. Each energy had a search for lower electronic states. rev-vdW-DF2's also tested for a magnet, and the other methods have spin only where it found one. Wavenumbers are with the slab held still, so by the reduced mass the stretch of a bond to one of its atoms is too low, by up to about half where that atom is much the lighter. Reactants and products are each at their lowest found, and apart, from runs that aren't among those timed here. Free molecules and solids were relaxed in rev-vdW-DF2 too, in cells and meshes of their own, and each method has one cutoff for them and the slab. Atoms count as bonded within 1.22 times the sum of their covalent radii plus 0.1 Å, and hollows of different stacking aren't told apart.", "search": "The learned potential PET-MAD began 18 scans and 40 guesses with the bonds half made, and refined the lowest, which it also tried at 24 other places. Another learned potential climbed from 32 copies of the lowest tops. DFT tried 3 of the lowest paths, and a lower one may exist. Moves between sites and conformers are taken to be faster than the step. One calculator jumped between all these structures, which is the likely cause of any warning on its trajectory's energy.", "known_errors": ["Against 15 barriers of small molecules on Ru, Rh, Ir and NiAl, derived from measurements (three are those of functionals that match molecular beams, one of them RPBE), the mean absolute error was 0.41 eV (46% of the mean size) in rev-vdW-DF2, 0.50 (55%) in r²SCAN+rVV10, 0.35 (39%) in optB88-vdW and 0.16 (18%) in RPBE. On average rev-vdW-DF2 put the 7 from the gas 0.56 eV (77%) too low, the 5 splittings on the surface 0.29 eV (31%) too low and the 3 recombinations 0.28 eV (22%) too high. In rev-vdW-DF2, 29 differences between them of over 0.2 eV (0.87 on average) were 58% off, and 86% had the right sign. So rev-vdW-DF2 missed our pass mark (0.2 eV and 25%, with differences under 50% off and 85% right in sign). RPBE met it. Trends between faces are barely tested. No measured case had a halogen, a precursor or a large ligand, or was on Mo or a silicide.", "A random 162 steps were searched again on PET-MAD alone, about three times as hard and from another seed. In rev-vdW-DF2 its top was over 0.1 eV lower (about 14% of a typical barrier) in 24, and that much higher in 11. Only 10 of the lower ones were converged saddles that lead to the products, and those were at most 0.5 eV lower.", "As a test of the program alone, VASP made r²SCAN+rVV10 single points on the same structures for 1099 steps of smaller fragments without spin. Its barriers differed from our DFT code's by a mean 0.004 eV (0.6% of their mean size), and by at most 0.03."], "outcome": "The top is a saddle that was converged on DFT's forces, with a negative curvature along its mode. DFT relaxations from its two sides gave the structures before and after it. Those could stop at 0.05 eV/Å, so either may be a shelf and no true minimum.", "top_above_the_reactants_eV": {"rev-vdW-DF2": 0.72, "r²SCAN+rVV10": 0.76, "optB88-vdW": 0.74, "RPBE": 0.69, "range": "0.07 eV, 10% of their mean size (0.04 eV without RPBE)"}, "top_above_the_free_molecule_eV": {"rev-vdW-DF2": -0.85, "r²SCAN+rVV10": -1.15, "optB88-vdW": -0.72, "RPBE": 0.08, "range": "1.23 eV, 176% of their mean size (0.43 eV without RPBE)", "signs": "differ, but only by RPBE's"}, "reaction_energy_eV": {"rev-vdW-DF2": -0.19, "r²SCAN+rVV10": -0.24, "optB88-vdW": -0.16, "RPBE": -0.23, "range": "0.08 eV, 39% of their mean size (0.08 eV without RPBE)", "signs": "agree"}, "rates": {"about": "By transition-state theory, at kT/h over the highest in free energy of the top and the two sides, with no tunnelling, diffusion or count of equivalent paths. Where two fragments meet, a constant is per site, and is to be multiplied by both coverages. The adsorbate's atoms vibrate harmonically on a rigid slab, with imaginary modes and those under 50 cm⁻¹ raised to that, which understates the entropy of what is loosely bound.", "°C": [200, 300, 400], "forward": {"rev-vdW-DF2_zero_point_change_to_the_top_eV": -0.18, "rev-vdW-DF2_prefactor_over_the_top_at_300_°C_per_s": "2.3e+13", "log10_rate_constant_per_s": {"rev-vdW-DF2": [7.6, 8.6, 9.4], "r²SCAN+rVV10": [7.1, 8.3, 9.1], "optB88-vdW": [7.3, 8.4, 9.3], "RPBE": [7.8, 8.9, 9.6], "range": [0.7, 0.6, 0.5], "range_without_RPBE": [0.5, 0.3, 0.3]}}, "backward": {"rev-vdW-DF2_zero_point_change_to_the_top_eV": -0.01, "rev-vdW-DF2_prefactor_over_the_top_at_300_°C_per_s": "6.8e+12", "log10_rate_constant_per_s": {"rev-vdW-DF2": [3.2, 4.9, 6.1], "r²SCAN+rVV10": [2.2, 4.1, 5.4], "optB88-vdW": [3.3, 5.0, 6.2], "RPBE": [3.1, 4.8, 6.0], "range": [1.1, 0.9, 0.8], "range_without_RPBE": [1.1, 0.9, 0.8]}}, "from_the_gas": {"about": "Of an ideal gas that is trapped at every collision, and then either leaves or takes this step, on 15 sites a nm².", "collisions_per_site_and_s_at_10_Pa": [15000.0, 14000.0, 13000.0], "log10_chance_per_collision": {"rev-vdW-DF2": [0.0, 0.0, 0.0], "r²SCAN+rVV10": [0.0, 0.0, 0.0], "optB88-vdW": [0.0, 0.0, 0.0], "RPBE": [-4.7, -4.6, -4.5], "range": [4.7, 4.6, 4.5], "range_without_RPBE": [0.0, 0.0, 0.0]}}}, "in_rev-vdW-DF2": {"apart": {"CH2NH*": "C to 1 Pt; N to 2 Pt", "CHNH*": "C to 1 Pt; N to 1 Pt", "H*": "H to 3 Pt"}, "along_the_path": {"before": {"eV_against_the_top_on_the_structures_mesh": -0.39, "parting_C1–H3_Å": 1.1, "bonded": "C to 1 Pt; N to 1 Pt"}, "top": {"eV_against_the_top_on_the_structures_mesh": 0.0, "parting_C1–H3_Å": 1.36, "bonded": "C to 1 Pt; H to 1 Pt; N to 1 Pt"}, "after": {"eV_against_the_top_on_the_structures_mesh": -0.8, "parting_C1–H3_Å": 2.95, "bonded": "C to 1 Pt; H to 1 Pt; N to 1 Pt"}}, "at_the_top": {"bonds_to_the_slab_Å": {"C1–Pt(s)": [2.06], "H3–Pt(s)": [1.74], "N4–Pt(s)": [2.0]}, "own_bonds_Å": {"C1–H2": 1.1, "C1–H3": 1.36, "C1–N4": 1.33, "N4–H5": 1.02}, "bader_charge_e": -0.04, "bader_charges_e": {"C1": 0.45, "H2": 0.09, "H3": 0.03, "N4": -1.02, "H5": 0.41}, "work_function_eV": {"clean": 5.95, "with_it": 5.21}, "d_band_centre_of_the_bonded_atoms_when_clean_eV": -2.18, "largest_move_of_a_slab_atom_Å": 0.19, "wavenumbers_cm-1": "663i 142 260 310 455 461 616 848 914 1070 1198 1261 1472 2970 3426", "structure_Å": "C1 0.00 0.00 1.90; H2 -0.08 0.60 2.82; H3 1.32 0.05 1.61; N4 -0.35 -1.29 1.93; H5 -0.70 -1.73 2.78; Pt(s) -0.61 0.88 0.13; Pt(s) 2.03 -0.18 0.03; Pt(s) -0.39 -2.07 0.10"}}, "notes": ["No barrier was sought between the gas and its adsorbed state."], "run_times": ["a search for a fragment's poses with the learned potential PET-MAD (81 atoms): 147 s on 16 vCPUs (AMD EPYC).", "a search for a step's saddles with the learned potential PET-MAD (81 atoms): 1,157 s on 16 vCPUs (AMD EPYC).", "rev-vdW-DF2 search for a saddle and its ends in our DFT code, with the learned potential PET-MAD choosing the steps (81 atoms): 1,257 s on 16 vCPUs (Intel Xeon).", "rev-vdW-DF2 relaxation of a slab in our DFT code (76 atoms): 85 s on 16 vCPUs (Intel Xeon).", "rev-vdW-DF2 single point on a slab in our DFT code, with a search for lower electronic states, 3 runs (76 to 81 atoms): 46 to 506 s each on 16 vCPUs (AMD EPYC, Intel Xeon).", "r²SCAN+rVV10 single point on a slab in our DFT code, with a search for lower electronic states, 2 runs (76 to 81 atoms): 208 to 465 s each on 16 vCPUs (AMD EPYC, Intel Xeon).", "optB88-vdW single point on a slab in our DFT code, with a search for lower electronic states, 2 runs (76 to 81 atoms): 71 to 128 s each on 16 vCPUs (AMD EPYC, Intel Xeon).", "RPBE single point on a slab in our DFT code, with a search for lower electronic states, 2 runs (76 to 81 atoms): 60 to 78 s each on 16 vCPUs (AMD EPYC).", "searches for saddles and their ends with a learned potential, and not DFT (81 atoms): 17 s on one shared H100.", "rev-vdW-DF2 force constants of an adsorbate by finite differences in our DFT code (81 atoms): 653 s on 16 vCPUs (AMD EPYC)."]}